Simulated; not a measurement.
{"what": "the N 1s XPS line, atom by atom", "series": ["the N 1s line in this stack, by the atom's bonds and depth, with typical atoms of the commonest and the most unlike bondings", "the N 1s line of N in each bonding at an interface, from that of the GaN there, by the stack"], "stack": "Al₂SiO₅ on GaN(0001)", "model": "The clean cell has 275 atoms and is 11.5 × 11.5 Å in the plane. It repeats 13 Å of GaN and 11 Å of amorphous Al₂SiO₅, with no vacuum. The cell is a periodic stack of 13 Å of GaN(0001), at its own r²SCAN lattice in the plane, and 11 Å of amorphous Al₂SiO₅, of about 2.8 g/cm³. The channel's two faces have 14 Ga–O, 7 N–Al, 5 N–Si, 3 N–H and 1 Ga–H bonds. The film has just enough oxygen to close every shell. The learned potentials NEP89 and PET-MAD melted the film and cooled it over about 110 ps, with restraints that kept the faces' chosen bonds, the layers and a small dipole, and kept it from crystallising. It was chosen from several such quenches for a clean gap and a weak field in the channel, in r²SCAN. r²SCAN made and undid 12 defects in it, to let it settle, and relaxed its atoms and its period. A real interface has many local structures, and this is only one model.", "method": "XPS binding energies by ΔSCF in VASP 6.6.1, with plane waves to 420 eV and PAW potentials, in the screened hybrid HSE06, the meta-GGA r²SCAN and the GGA PBEsol, each self-consistent. A binding energy is the total energy with one core electron taken from one atom, less the ground state's, with the atoms held. The valence electrons relax about the hole. The hole is spherical and has no spin, and the other core electrons are frozen, so there are no multiplets, spin–orbit splittings, satellites or widths. The structures were relaxed beforehand in our DFT code's HSE06. The runs have the one k-point (¼, ¼, ¼). The electron leaves the cell, and the hole's periodic images are removed by this study's own solution of Komsa and Pasquarello's model, with the layers' calculated optical permittivities. That leaves a lone hole at its nearest interface, with the thick layer on each side going on for ever, and with any layer of under 8.5 Å between them as it is. No layer has free carriers. The PAW files are Al_GW, Ga_d, H, N, O and Si_GW. VASP's warning from BRMIX comes once, as a charged cell's run starts from neutral atoms' densities, and is harmless there. Where mixing didn't settle, a run went on by direct minimisation, and any error from FEXCP is that first try's.", "known_errors": "Against measurements, this study's HSE06 values (r²SCAN's at metals) were off on average by 0.32 eV (28.4%) in 55 shifts of atoms at interfaces or defects (with the right sign in 50 of the 51 of 0.3 eV or more), 0.33 eV (12.1%) in 16 shifts between layers (with the right sign in 16 of the 16 of 0.3 eV or more) and 0.42 eV (42% of a typical shift of 1 eV) in 38 lines counted from another element's or from a metal's Fermi level. Our marks are 25% with nine right signs in ten for each of the first two groups, and 0.5 eV for the third. By those, the first misses. Without GeO₂'s values, whose miss led us to change Ge's PAW file, the first group was 0.29 eV (26.6%) off, and the first misses. 49 more measured values have no calculated one. A measured peak's assignment to a bonding is itself often inferred, and some were measured on another shell, as Ga's and Ge's 3d. As a test of the frozen core, HSE06's shifts between gas molecules were set against all-electron ΔSCF in PySCF: N 1s was, on average over 5 shifts, 0.07 eV (2%) off. In r²SCAN, a cell of twice the area moved six shifts in three clean stacks by up to 0.04 eV (4% of a shift of 1 eV), and a 4 × 4 mesh of k-points by up to 0.01. A shift between two layers includes this model's interface dipole. Its error can only be judged from the band offsets, which have the functional's own error too.", "conventions": "A shift is positive where the binding energy is higher, and counts from a layer's mean line in the clean stack: N 1s from that of the GaN. A mean line is that of the layer's regular inner atoms, with their mean initial state and the mean screening of up to three of them. A shift's initial-state part is that of the core's Kohn–Sham level in the ground state, and its final-state part is the rest, which comes from how the hole is screened. Each binding energy is calculated as a difference from the same line in a gas, and put on an absolute scale by the measured N 1s at 405.56 eV in NH₃ (as given in Huang, J. Chem. Theory Comput., 20, 7990, 2024). A shift uses no measured value. The valence edge of GaN is its bulk's, at the layer's middle in the clean stack, in each functional's own bands, and a crystal's includes spin–orbit coupling. Its distance from this cell's last filled level is our DFT code's, with r²SCAN's for PBEsol. A measurement from the Fermi level is higher by that level's height over the edge. An IAO charge is an atom's charge in our DFT code's intrinsic atomic orbitals, in HSE06, without the hole. Atoms keep their numbers in the clean stack. A depth counts from the plane that divides two layers, which an interface's own atoms can lie on either side of. Interface 1 is the Ga face, (0001), of GaN under Al₂SiO₅. Interface 2 is the N face, (000-1), of GaN under Al₂SiO₅.", "mean_lines": [{"line": "N 1s", "layer": "GaN", "inner_atoms": 45, "of_which_a_hole_counts_in_the_mean": 1, "shift_eV": "the zero", "N 1s binding energy from the valence edge of GaN, eV": {"HSE06": 395.26, "r²SCAN": 395.72, "PBEsol": 396.19}, "standard_deviation_of_their_initial_state_shifts_in_PBEsol_eV": 0.06, "slope_of_the_layer's_initial_state_shifts_along_z_in_PBEsol_eV_per_nm": 0.02, "part of the line that is screening by the other layers, in the continuum model, eV": 0.04}], "atoms_with_a_hole": [{"atom": "N133", "place": "1.6 Å into the GaN from interface 1", "bonds_angstrom": {"Ga148": 1.929, "Ga149": 1.931, "Ga138": 1.938, "Ga118": 1.95}, "iao_charge": -0.87, "N 1s shift, eV": {"HSE06": 0.12, "r²SCAN": 0.12, "PBEsol": 0.12}, "parts_of_PBEsol's_shift_eV": {"initial_state": -0.03, "final_state": 0.15}}, {"atom": "N4", "place": "0.8 Å into the GaN from interface 2", "bonds_angstrom": {"Si269": 1.887, "Ga19": 1.934, "Ga18": 2.004, "Ga22": 2.012}, "iao_charge": -0.87, "N 1s shift, eV": {"HSE06": 0.27, "r²SCAN": 0.26, "PBEsol": 0.24}, "parts_of_PBEsol's_shift_eV": {"initial_state": 0.07, "final_state": 0.17}}, {"atom": "N2", "place": "1.0 Å into the GaN from interface 2", "bonds_angstrom": {"H166": 1.019, "Ga20": 1.941, "Ga23": 1.95, "Ga17": 1.961}, "iao_charge": -0.82, "N 1s shift, eV": {"HSE06": 0.92, "r²SCAN": 0.95, "PBEsol": 0.84}, "parts_of_PBEsol's_shift_eV": {"initial_state": 0.25, "final_state": 0.59}}, {"atom": "N3", "place": "1.1 Å into the GaN from interface 2", "bonds_angstrom": {"Al229": 1.86, "Ga17": 1.924, "Ga18": 1.924, "Ga21": 1.957}, "iao_charge": -0.94, "N 1s shift, eV": {"HSE06": -0.21, "r²SCAN": -0.21, "PBEsol": -0.21}, "parts_of_PBEsol's_shift_eV": {"initial_state": -0.53, "final_state": 0.32}}, {"atom": "N71", "place": "6.1 Å into the GaN from interface 2", "bonds_angstrom": {"Ga85": 1.946, "Ga89": 1.948, "Ga86": 1.952, "Ga56": 1.958}, "iao_charge": -0.85, "N 1s shift, eV": {"HSE06": 0.01, "r²SCAN": 0.0, "PBEsol": 0.0}, "parts_of_PBEsol's_shift_eV": {"initial_state": 0.0, "final_state": 0.0}}], "agreement_of_the_functionals_on_those_shifts": {"margin": 0.1, "all methods": {"on_each_atom's_sign": {"agree": 4, "disagree": 0, "too_close_to_tell": 1}, "on_each_pair's_order": {"agree": 10, "disagree": 0}}, "r²SCAN against HSE06": {"on_each_atom's_sign": {"agree": 4, "disagree": 0, "too_close_to_tell": 1}, "on_each_pair's_order": {"agree": 10, "disagree": 0}, "mean_difference": 0.002, "mean_absolute_difference_as_percent_of_the_mean_size": 3.3, "mean_absolute_difference_in_changes_between_atoms_as_percent_of_their_mean_size": 3.6}, "PBEsol against HSE06": {"on_each_atom's_sign": {"agree": 4, "disagree": 0, "too_close_to_tell": 1}, "on_each_pair's_order": {"agree": 10, "disagree": 0}, "mean_difference": -0.024, "mean_absolute_difference_as_percent_of_the_mean_size": 7.8, "mean_absolute_difference_in_changes_between_atoms_as_percent_of_their_mean_size": 7.5}}, "PBEsol's initial-state shifts of all the N atoms, with no hole": [{"layer": "GaN", "bonded_to": "three Ga and one Al", "atoms": 7, "mean_eV": -0.47, "range_eV": [-0.76, -0.1]}, {"layer": "GaN", "bonded_to": "four Ga", "atoms": 60, "mean_eV": -0.01, "range_eV": [-0.22, 0.29]}, {"layer": "GaN", "bonded_to": "three Ga and one H", "atoms": 3, "mean_eV": 0.17, "range_eV": [-0.01, 0.27]}, {"layer": "GaN", "bonded_to": "three Ga and one Si", "atoms": 5, "mean_eV": 0.0, "range_eV": [-0.29, 0.49]}], "median minutes for one hole on 32 CPUs, with each functional starting from the last one's orbitals": {"PBEsol": 6.5, "r²SCAN": 6.3, "HSE06": 50.9}, "run_times": ["single points of the ground state in VASP, in PBEsol, then r²SCAN, then HSE06 (275 atoms): 3,941 s on 32 vCPUs (AMD EPYC).", "single points with a core hole in VASP, in PBEsol, then r²SCAN, then HSE06, 5 runs (275 atoms): 2,920 to 4,282 s each on 32 vCPUs (AMD EPYC)."]}